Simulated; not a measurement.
{"formula": "LaZnGe", "space_group": "P6_3/mmc", "property": "Bader charges", "method": {"name": "r²SCAN, with Bader's analysis of the density", "program": "our DFT code", "known_error": "In our tests on over 100 crystals, our DFT code's and VASP's mean charges of an element differed by 0.01 e in the median, and by about 0.3 e at most, in perchlorates, where our DFT code's match a calculation with all the electrons."}, "notes": ["Sites are numbered by element in the order of the structure's list, and are given only where an element's atoms differ by 0.05 e or more.", "A Bader charge is not an oxidation state: in a salt it's usually smaller, and in an alloy it also counts how the atoms share the space.", "Our own script averages the atoms' charges, and gives any maximum of the density on a bond between two like atoms of a non-metal or metalloid to those atoms.", "Electrons between the atoms, as in an electride, count as an atom's unless the density has a maximum there."], "values": {"mean_charges_e": {"La": 1.48, "Zn": -0.29, "Ge": -1.19}, "charges_of_unlike_sites_e": {"La1": 1.53, "La2": 1.44}, "mean_basin_volumes_Å3": {"La": 23.4, "Zn": 18.8, "Ge": 27.3}}, "structure": {"cell": {"a": 4.312, "c": 17.263}, "sites": [["La", "2a", 0, 0, 0], ["La", "2b", 0, 0, 0.25], ["Zn", "4f", "1/3", "2/3", 0.1412], ["Ge", "4f", "1/3", "2/3", 0.6164]], "relaxed_in": "r²SCAN", "starting_structure": "a calculated one from the Alexandria database"}, "ground_state": {"method": "r²SCAN", "program": "our DFT code", "energy_above_hull_meV_per_atom": 0, "magnetic_order": "none"}, "run_times": {"this_property": ["Our DFT code, r²SCAN single point with Bader charges (12 atoms, 432 k-points): 37 s on 4 vCPUs (AMD EPYC)."]}}